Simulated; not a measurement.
{"formula": "K2SeCl4", "space_group": "I4/mmm", "property": "Bader charges", "method": {"name": "r²SCAN+rVV10, with Bader's analysis of the density", "program": "our DFT code", "known_error": "In our tests on over 100 crystals, our DFT code's and VASP's mean charges of an element differed by 0.01 e in the median, and by about 0.3 e at most, in perchlorates, where our DFT code's match a calculation with all the electrons."}, "notes": ["A Bader charge is not an oxidation state: in a salt it's usually smaller, and in an alloy it also counts how the atoms share the space.", "Our own script averages the atoms' charges, and gives any maximum of the density on a bond between two like atoms of a non-metal or metalloid to those atoms.", "The remaining notes are on the crystal's structure and ground state.", "The gap of a halide in r²SCAN+rVV10 is typically 25 to 35% too narrow, by our tests."], "structure": {"cell": {"a": 7.069, "c": 8.042}, "sites": [["K", "4d", 0, 0.5, 0.25], ["Se", "2a", 0, 0, 0], ["Cl", "8h", 0.2457, 0.2457, 0]], "relaxed_in": "r²SCAN+rVV10", "starting_structure": "a calculated one from the Alexandria database"}, "values": {"mean_charges_e": {"K": 0.87, "Se": 0.59, "Cl": -0.58}, "mean_basin_volumes_Å3": {"K": 20.6, "Se": 27.9, "Cl": 31.9}}, "ground_state": {"method": "r²SCAN+rVV10", "program": "our DFT code", "energy_above_hull_meV_per_atom": 35, "magnetic_order": "none"}, "notes_on_the_results": {"notes": ["The basins leave out 2% of the cell, where the density is under 0.001 electrons per bohr³."]}, "run_times": {"this_property": ["Our DFT code, r²SCAN+rVV10 single point with Bader charges (7 atoms, 192 k-points): 13 s on 4 vCPUs (AMD EPYC)."]}}